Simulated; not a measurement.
{"formula": "C11H9AuCl3N", "space_group": "P-1", "property": "effective masses", "method": {"name": "r²SCAN+rVV10 without spin–orbit coupling or phonons, as the bare bands' conductivity masses, averaged over each edge's carriers at 300 K", "program": "The DFT code and BoltzTraP2 26.3.1"}, "notes": ["A carrier's mass is the harmonic mean over directions.", "The distance to the next band is the least at one k-point, among the states within 0.1 eV of the edge.", "A density-of-states mass gives the effective density of states at 300 K, and can lie under the conductivity mass where a band isn't parabolic.", "Spin–orbit coupling on its heavy atoms can change the masses markedly.", "Values are capped at 50 mₑ. A heavier mass is only rough, and the interpolation's noise can make it far too light.", "Coordinates of k are in the reciprocal axes of the conventional cell."], "caution": "The crystal's structure or ground state is in some doubt; see the notes after the results.", "structure": {"cell": {"a": 7.923, "b": 9.186, "c": 9.906, "alpha": 65.62, "beta": 82.87, "gamma": 68.61}, "sites": [["N", "2i", 0.0448, 0.3247, 0.2856], ["H", "2i", -0.0006, 0.7123, 0.2578], ["H", "2i", 0.1892, 0.5223, 0.9665], ["H", "2i", 0.2736, 0.1075, 0.3489], ["H", "2i", 0.3209, 0.5578, 0.3494], ["H", "2i", 0.2968, 0.2816, 0.6588], ["H", "2i", 0.2979, 0.8662, 0.015], ["H", "2i", 0.399, 0.9009, 0.2227], ["H", "2i", 0.464, 0.2498, 0.3888], ["H", "2i", 0.4967, 0.3471, 0.0772], ["Au", "2i", 0.101, 0.8228, 0.7051], ["C", "2i", 0.0363, 0.5075, 0.7424], ["C", "2i", 0.0638, 0.5777, 0.2815], ["C", "2i", 0.22, 0.2413, 0.3292], ["C", "2i", 0.2232, 0.4155, 0.8029], ["C", "2i", 0.2435, 0.4919, 0.3303], ["C", "2i", 0.2812, 0.4346, 0.9206], ["C", "2i", 0.3238, 0.3217, 0.3521], ["C", "2i", 0.3406, 0.2952, 0.7509], ["C", "2i", 0.4312, 0.7868, 0.0667], ["C", "2i", 0.4535, 0.334, 0.9845], ["C", "2i", 0.4884, 0.8059, 0.1836], ["Cl", "2i", 0.0403, 0.1385, 0.0898], ["Cl", "2i", 0.232, 0.7878, 0.4941], ["Cl", "2i", 0.2617, 0.9903, 0.6904]], "relaxed_in": "r²SCAN+rVV10", "starting_structure": "a measured one from the Crystallography Open Database"}, "values": {"electron_mass_mₑ": 35, "electron_masses_by_direction_mₑ": {"at 18° from [11−1]": 19, "at 4° from [1−11]": 45, "at 19° from [1−1−1]": "over 50"}, "electron_density_of_states_mass_mₑ": 15, "effective_density_of_conduction_states_at_300_K_per_cm3": 1.5e+21, "conduction_bottom_at": "zone-boundary point k = (0, 0.5, 0.5)", "distance_to_the_next_conduction_band_eV": 0.0, "hole_mass_mₑ": 14, "hole_masses_by_direction_mₑ": {"at 8° from the normal to the bc plane": 9.2, "at 29° from the normal to the ac plane": 14, "at 10° from c": 34}, "hole_density_of_states_mass_mₑ": 10, "effective_density_of_valence_states_at_300_K_per_cm3": 7.9e+20, "valence_top_at": "near k = (0.1, 0.38, 0.58)", "distance_to_the_next_valence_band_eV": 0.02}, "ground_state": {"method": "r²SCAN+rVV10", "program": "dft", "energy_above_hull_meV_per_atom": 211, "magnetic_order": "none"}, "notes_on_the_results": {"notes": ["Electrons, whose edge lies at the zone-boundary point k = (0, 0.5, 0.5): 18.7 mₑ at 18° from [11−1], 45.4 at 4° from [1−11] and 93 at 19° from [1−1−1], with a harmonic mean of 34.8. Their density-of-states mass, with all bands and valleys, is 15.0 mₑ. At the edge's own wavevector, the next band lies 0.11 eV higher. Among the states within 0.1 eV of the edge, that vertical distance falls to zero.", "The valence band comes within 0.02 eV of its top at the zone-boundary point k = (0, 0.5, 0.5) too.", "The remaining notes are on the crystal's structure and ground state.", "Its volume ends 6% smaller than in the measured structure from which it began. The calculation leaves out thermal and zero-point expansion.", "In our tests on crystals of molecules, so narrow a gap in r²SCAN+rVV10 was typically 25 to 40% narrower than HSE06's."], "on_the_method": {"known_error": "We have no test on crystals of molecules or on bands as narrow as its electrons' and holes', whose masses depend strongly on the functional, and whose real carriers often hop as small polarons."}}, "run_times": {"this_property": ["r²SCAN+rVV10 single point with band energies, 6 runs (50 atoms, 18 k-points): from 8 s (bands at 1 k-point) to 1.7 min (bands at 299 k-points) on 16 vCPUs (Intel Xeon), summing to 4.0 min.", "BoltzTraP2, band interpolation and Boltzmann transport (50 atoms, 6 bands, 378 irreducible k-points): 4 s on 4 vCPUs (AMD EPYC).", "Together these used 65 vCPU-minutes."]}}